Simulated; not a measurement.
{"material": "amorphous Zr₃₇Hf₂₇Ti₁₉La₁₇ oxide", "nominal_atomic_percent": {"Hf": 9.26, "La": 5.83, "O": 65.69, "Ti": 6.52, "Zr": 12.69}, "how_its_cells_were_made": "The learned potential PET-MAD-S 1.6 cooled 6 melts of about 102 atoms (starting temperature 4300 to 4500 K) at 94 to 99 K/ps, with its pressure corrected to DFT's, to 45% of their starting temperature, and then to 300 K in a few ps. VASP, in r²SCAN+rVV10 without spin, then relaxed each glass's atoms and volume at 0 K. Springs kept the hot anions from pairing. So fast a quench leaves more disorder than a real glass has, and the composition may really crystallise or unmix.", "cell": "Number 1 of 6. One cell's values scatter about the glass's.", "atoms_in_the_cell": {"Hf": 9, "La": 6, "O": 67, "Ti": 7, "Zr": 13}, "structure": {"method": "A learned potential's quench, last relaxed in r²SCAN+rVV10 by our DFT code.", "cubic_cell_side_angstrom": 10.807, "positions_angstrom": {"Hf": [[4.46, 9.44, 3.38], [4.68, 4.81, 4.01], [4.65, 6.74, 0.95], [8.81, 0.62, 7.7], [6.71, 8.26, 9.1], [9.71, 9.48, 10.24], [6.75, 3.67, 6.69], [8.0, 1.16, 3.95], [7.1, 9.7, 1.76]], "La": [[9.39, 4.48, 4.46], [0.27, 0.86, 2.39], [3.12, 4.07, 7.09], [1.5, 8.29, 1.35], [8.72, 5.96, 0.3], [1.69, 7.19, 5.34]], "O": [[2.69, 9.77, 10.42], [8.46, 0.42, 1.77], [1.62, 2.94, 2.09], [1.93, 1.52, 0.02], [4.97, 3.72, 5.83], [10.07, 2.65, 0.9], [0.48, 8.3, 3.51], [10.03, 2.19, 4.2], [5.11, 3.0, 3.27], [4.02, 0.84, 9.39], [6.31, 1.54, 10.53], [8.52, 5.58, 2.63], [4.64, 4.67, 0.01], [2.42, 9.98, 7.58], [6.02, 7.95, 2.16], [6.63, 10.48, 3.66], [7.53, 2.85, 5.01], [7.76, 8.98, 10.74], [10.19, 4.74, 9.77], [7.15, 8.02, 6.95], [8.74, 7.06, 4.93], [1.3, 7.95, 8.35], [5.13, 10.31, 1.45], [8.59, 4.86, 6.83], [8.92, 0.6, 9.78], [4.99, 8.65, 7.65], [7.92, 0.17, 5.92], [3.58, 8.07, 2.22], [9.6, 2.32, 6.86], [0.05, 5.98, 7.5], [3.46, 6.61, 7.69], [6.34, 5.74, 4.98], [0.42, 10.34, 9.2], [10.53, 7.54, 10.55], [4.97, 8.28, 10.2], [1.71, 1.21, 4.54], [4.94, 0.5, 6.78], [9.37, 9.23, 8.1], [7.29, 3.91, 10.58], [8.34, 6.98, 8.94], [0.7, 5.53, 3.86], [6.85, 10.37, 8.35], [4.13, 2.05, 1.24], [3.72, 6.14, 5.23], [5.55, 8.43, 4.89], [10.52, 8.39, 6.06], [1.86, 4.42, 9.1], [0.07, 0.25, 6.67], [3.4, 5.55, 2.36], [6.41, 6.41, 10.42], [2.84, 3.77, 4.15], [5.86, 5.38, 2.3], [0.36, 2.36, 8.97], [2.76, 6.97, 10.46], [5.29, 3.21, 8.47], [2.64, 0.02, 2.17], [0.73, 3.71, 6.16], [9.59, 10.49, 4.02], [7.43, 2.56, 2.2], [2.31, 1.79, 7.06], [2.96, 9.2, 4.9], [6.06, 5.52, 7.79], [1.05, 5.24, 0.94], [8.43, 8.43, 2.76], [4.26, 0.53, 4.22], [7.33, 2.07, 7.86], [10.72, 9.92, 1.02]], "Ti": [[5.93, 4.76, 9.57], [9.71, 8.7, 4.18], [3.63, 0.28, 0.58], [5.72, 1.29, 8.82], [1.79, 4.74, 2.65], [0.37, 1.92, 5.73], [0.42, 9.42, 7.54]], "Zr": [[5.72, 3.29, 1.39], [7.2, 6.82, 3.44], [1.04, 6.24, 9.48], [0.93, 3.33, 10.8], [3.09, 0.22, 5.89], [8.29, 1.94, 0.36], [10.34, 3.96, 7.86], [6.27, 9.89, 6.27], [9.03, 7.06, 7.06], [5.18, 6.9, 6.48], [3.35, 8.42, 8.91], [1.89, 0.88, 8.93], [3.31, 2.01, 3.17]]}}, "density": {"method": "The volume that VASP's r²SCAN+rVV10 gave after the learned potential's quench.", "known_error": "It was 4% from the measured density (root mean square) in 45 oxide glasses and dense films.", "g_per_cm3": 6.62}, "thermal_conductivity": {"method": "Calculated by the harmonic theory of Allen and Feldman, in r²SCAN+rVV10 without spin, by our plane-wave PAW DFT code. That relaxed the cell's atoms again at its volume, to 0.003 eV/Å, and found its force constants by perturbation theory, at 500 eV and Γ. They were interpolated to 4×4×4 wavevectors, with the long-ranged forces of the Born charges. A mode's diffusivity sums its couplings to the others by the heat flux, and we gave that sum's delta function a Gaussian's standard deviation of 1.1 meV, which is four spacings of the lower half of the modes. The modes have Bose–Einstein statistics, and the structure is frozen at every temperature. Anharmonicity, the long free paths of sound waves, any electrons' heat and a film's interfaces are left out.", "known_error": "It usually reads low, and it failed its check on films. For about 55 bulk oxide glasses at room temperature, it gave a median 0.8 of the measured value, and 0.65 to 1.1 for eight in ten. About a quarter of those were measured as diffusivities, which we multiplied by our own heat capacities. For 19 oxide and nitride films the median was 0.8 too, but that range was 0.5 to 1.6, and it predicted the changes between one laboratory's films no better than assuming none. In–Zn and In–Ga–Zn oxides read 0.45 to 0.75, and no oxide of Hf or Zr could be checked. Other temperatures are nearly unchecked, and the cold values can be much lower still, as Si₃N₄'s was at 100 K.", "at_300_k_w_per_m_k": 0.929, "along_x_y_and_z_at_300_k_w_per_m_k": [0.886, 0.946, 0.955], "by_temperature_w_per_m_k": {"100 K": 0.438, "150 K": 0.625, "200 K": 0.762, "250 K": 0.86, "300 K": 0.929, "400 K": 1.01, "500 K": 1.06, "600 K": 1.09}}, "dielectric_response": {"method": "Perturbation theory in r²SCAN+rVV10 by our DFT code, on a shifted 2×2×2 mesh, with the ions' part from the harmonic modes at Γ. One soft mode can dominate that part in a cell.", "known_error": "These weren't themselves checked against measurements. In 356 oxide cells both constants were a median 2% above those of a method in VASP, whose static constant erred by about 25% against measured oxides. That one was 1.6 to 1.8 times too high for five of nine films with much La or Zr, and only 0.4 to 0.6 of the four highest measured constants, those of Nb₂O₅, SrTa₂O₆, LaLuO₃ and a bismuth borate.", "electronic_dielectric_constant": 4.83, "static_dielectric_constant": 26.8, "mean_born_charges_e": {"Hf": 5.2, "La": 4.45, "O": -2.59, "Ti": 4.88, "Zr": 5.08}}, "run_times": ["r²SCAN+rVV10 relaxation, perturbation theory with a field and Allen–Feldman sums in our DFT code (102 atoms): 717 s on 16 vCPUs (AMD EPYC)."]}